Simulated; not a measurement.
{"formula": "LaPdAu4", "space_group": "P-6m2", "property": "optical response and colour of a metal", "method": {"name": "r²SCAN", "program": "dft", "known_error": "In our tests on 21 metals, its reflectance near 633 nm missed the measured one by 4 percentage points in the median, but by 19 to 28 in copper, TiN and AuAl₂, and in an earlier test by 38 in VN."}, "notes": ["The spectrum is that of independent particles, without local fields or spin–orbit coupling. The free electrons' damping isn't calculated, but taken as 0.1 eV. The transitions between bands are smeared by 0.1 eV, and their lifetimes, which would smooth peaks and dips, are left out.", "A reflectance is a flat surface's at normal incidence, and the colour is that of its mirror reflection in daylight. They and ε are means over polarisations. The film is free-standing and has that mean ε, and the sunlight is AM1.5G. The sphere is far smaller than the wavelength, and a value for a range is a mean over photon energy.", "r²SCAN puts the filled d bands of Au too high, so any transitions from them begin too low, in a true metal by some tenths of an eV. r²SCAN misplaces the f levels of La, so the transitions from or to them are unreliable.", "The lowest plasmon is taken as the first energy at which ε₁ rises through zero with an ε₂ under 2, or under 5 if that zero is sharp. The strongest peak of energy loss can lie far higher. Over 8 eV ε₁ often grazes zero, so the plasmon can be many eV wide, and another zero could have counted. Its energy hasn't been tested against measurement."], "values": {"unscreened_plasma_energy_of_free_electrons_eV": 4.62, "least_unscreened_plasma_energy_over_polarisations_eV": 3.74, "polarisation_of_plasmon_and_onset": "along c", "lowest_plasmon_eV": 23.57, "interband_onset_eV": null, "reflectance_percent": {"450 nm": 49, "550 nm": 51, "633 nm": 53, "650 nm": 53}, "permittivity_at_633_nm": {"ε1": -2.4, "ε2": 13}, "interband_ε2": {"0.5 eV": 98, "0.75 eV": 59, "1 eV": 34, "1.25 eV": 21, "1.5 eV": 12, "2 eV": 13, "3 eV": 9.8, "5 eV": 5.7}, "plasmonic_quality_−ε1/ε2_at_633_nm": 0.19, "colour_CIELAB": {"L*": 77, "a*": 1, "b*": 2, "C*": 2}, "sunlight_absorbed_by_an_opaque_piece_percent": 36, "daylight_through_a_10_nm_film_percent": 34, "width_of_hyperbolic_range_eV": 0.0, "absorption_of_a_small_sphere_in_water_um2_per_um3": {"400 to 700 nm": 23, "700 to 1350 nm": 5.7}, "mean_interband_ε2_from_800_to_2500_nm": 40}, "structure": {"cell": {"a": 5.529, "c": 4.638}, "sites": [["La", "1a", 0, 0, 0], ["Pd", "1c", "1/3", "2/3", 0], ["Au", "1e", "2/3", "1/3", 0], ["Au", "3k", 0.4989, 0.5011, 0.5]], "relaxed_in": "r²SCAN", "starting_structure": "a calculated one, made by putting other elements into a structure from the Materials Project or the Crystallography Open Database and relaxing it with the learned potential PET-OMat"}, "ground_state": {"method": "r²SCAN", "program": "dft", "energy_above_hull_meV_per_atom": 60, "magnetic_order": "none"}, "notes_on_the_results": {"notes": ["The free electrons' plasma energy is 4.62 eV (3.7 across c and 6.0 along c). The plasmon is given for light polarised along c, where the crystal conducts best. That polarisation's ε₁ first rises through zero at 3.47 eV, but with an ε₂ of 5.2 that is too damped to count as a plasmon. The lowest zero that is sharp, or has little loss, is the plasmon at 23.57 eV.", "Up to 8 eV, the mean ε₂ of the transitions between bands has local peaks of 13 at 2.3 eV and 9.8 at 4.0 eV. For light polarised along c, the ε₂ of the transitions between bands is already over 1 at 0.3 eV, the lowest energy that is looked at, so no onset is given. A clear window, in which it stays under 1 just above the plasmon, is looked for only where the plasmon lies under 5 eV.", "At 633 nm, by axis, ε is 0.13 + 14i across c and −7.4 + 9.5i along c. Depending on the polarisation, it reflects 48% across c and 62% along c, a contrast of 14 points.", "Between 0.5 and 5 eV, a small sphere of it in water absorbs with its most prominent peak at 3.36 eV, where its cross-section for each volume is 47 μm² per μm³ and ε is −1.2 + 5.3i for the polarisation that absorbs most. By 5 eV that cross-section has risen further, to 85. The sphere's plasmon needs ε₁ near −3.5 and a small ε₂.", "From 5.59 eV to 7.16 eV, ε₁ is negative for one polarisation and positive for another, and that is the widest of several such stretches. But to count as hyperbolic it has to be larger in size than ε₂ in both, and no such range is 0.05 eV wide. Within that stretch it comes nearest at 6.72 eV, where ε is −0.74 + 4.1i across c and 0.73 + 3.6i along c."]}, "run_times": {"this_property": ["r²SCAN single point with independent-particle optics (6 atoms, 640 k-points, 107 bands, k·p interpolation between the k-points): 63 s on 4 vCPUs (AMD EPYC)."]}}